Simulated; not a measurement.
{"formula": "In2Te3", "space_group": "I4_1md", "property": "spin–orbit splittings at the band edges", "method": {"name": "r²SCAN with spin–orbit coupling", "program": "dft", "known_error": "In our tests on 11 semiconductors with no atom heavier than tellurium, r²SCAN's split-off energies were typically 5% under the measured ones (in Carrier and Wei, arXiv:cond-mat/0403409), while its gaps are usually too narrow, and its spin splittings have had only one test against measurement (Sakano et al., arXiv:1205.3005)."}, "notes": ["The bands, and so the gap, were made self-consistent with spin–orbit coupling, with no atom moved.", "Coordinates of k are in the reciprocal axes of the conventional cell.", "The remaining notes are on the crystal's structure and ground state.", "The gap in r²SCAN+rVV10 is typically 20 to 30% too narrow, by our tests.", "With spin–orbit coupling a gap in r²SCAN+rVV10 is usually too narrow, so it needn't be nearer the real one than the gap without."], "caution": "Some of these results are doubtful; see the notes after them.", "structure": {"cell": {"a": 8.071, "c": 12.424}, "sites": [["In", "8b", 0, 0.2342, 0], ["Te", "4a", 0, 0, 0.6119], ["Te", "8b", 0, 0.2385, 0.2251]], "relaxed_in": "r²SCAN+rVV10", "starting_structure": "a calculated one from the Alexandria database"}, "values": {"r²SCAN_gap_without_the_coupling_eV": 1.52, "r²SCAN_gap_with_the_coupling_eV": 1.31, "valence_top_at": "Γ", "conduction_bottom_at": "zone-boundary point k = (0.5, 0, 0.5)", "valence_spin_splitting_meV": 0, "valence_spin_splitting_coefficient_α_eV_Å": "under 0.05", "conduction_spin_splitting_meV": 0, "conduction_spin_splitting_coefficient_α_eV_Å": 0.16}, "measured": ["Measured on In2Te3 (F-43m): band gap 1.0 eV (298 K).", "Measured on In2Te3 (α, F-43m): band gap 1.1 eV (298 K)."], "ground_state": {"method": "r²SCAN+rVV10", "program": "dft", "energy_above_hull_meV_per_atom": 39, "magnetic_order": "none"}, "notes_on_the_results": {"notes": ["Without the coupling, the valence edge at Γ has three levels within 552 meV. With it, the second pair of levels there lies 193 meV lower than the first, and the third 918 meV lower. The closest fit to one threefold level has a split-off energy of 633 meV. That doesn't count as a value, since levels so far apart may be unrelated, and fit by chance.", "Without the coupling, the conduction edge isn't a threefold level that lies clear of the other bands, so it gets no split-off energy.", "Spins at the valence edge: the band's two branches lie within 1 meV of each other. Near Γ they have no splitting that is linear in k, or one with a coefficient under 0.05 eV Å. The fit gives about 0.018, which is too small to be resolved here.", "Spins at the conduction edge: the band's two branches lie within 1 meV of each other. Near the zone-boundary point k = (0.5, 0, 0.5) they part by 2αk, with a linear coefficient α of 0.16 eV Å along [0 1 0], 0.11 roughly along [3 0 1], and next to nothing at right angles to both. The spins circle round the point at right angles to k, in Rashba's pattern. Their component along any one axis makes up at most 69% of their squared length, with each direction of k weighted by its splitting squared. The points that are equivalent to it, or nearly, have other axes, and over them all the share is 35%. Rashba's pattern makes up 95% of the spins' squared length, with the same weights.", "The remaining notes are on the crystal's structure and ground state.", "The crystal lies 39 meV per atom above another structure of this formula, one from our own calculations in space group Cc."]}, "run_times": {"this_property": ["r²SCAN single point, 2 runs (10 atoms): 11 s (3×3×3 k-mesh) and 19 s (5×5×5 k-mesh) on 4 vCPUs (AMD EPYC).", "r²SCAN single point with band energies, 2 runs (10 atoms, 3×3×3 k-mesh): 14 s (bands at 8 k-points) and 30 s (bands at 37 k-points) on 4 vCPUs (AMD EPYC).", "r²SCAN+SOC single point with band energies (10 atoms, 3×3×3 k-mesh, with a search for the band edges over many further k-points): 50 s on 16 vCPUs (AMD EPYC).", "Together these used 18 vCPU-minutes."]}}